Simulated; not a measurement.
{"formula": "YRuO3", "space_group": "Pnma", "property": "band gap and magnetic moments under pressure", "method": {"name": "r²SCAN, from cells of slightly less and more volume with the shape and atoms relaxed, at 0 K", "program": "dft", "known_error": "In our tests of r²SCAN on nine mostly stiff crystals without moments, the gap's dE/d ln V was on average 1.0 eV from the measured one and its dE/dP 7 meV per GPa, though a soft crystal's error per GPa can be many times that, and those tests say nothing of a magnet's slopes."}, "notes": ["The remaining notes are on the crystal's structure and ground state.", "r²SCAN can choose the wrong magnetic order, or give one to a crystal that really has none."], "caution": "The crystal's structure or ground state is in some doubt; see the notes after the results.", "structure": {"cell": {"a": 5.897, "b": 7.504, "c": 5.168}, "sites": [["Y", "4c", 0.0809, 0.25, 0.4678], ["Ru", "4a", 0, 0, 0], ["O", "4c", 0.4403, 0.25, 0.6303], ["O", "8d", 0.1877, 0.5583, 0.6774]], "relaxed_in": "r²SCAN", "starting_structure": "a calculated one from the Materials Cloud three-dimensional crystals database, as copied in the data set Massive Atomic Diversity"}, "values": {"gap_slope_with_pressure_meV_per_GPa": -5.8, "gap_slope_with_log_volume_eV": 1.15, "least_direct_gap_slope_with_log_volume_eV": 1.18, "log_moment_slope_with_log_volume": 0.52, "hydrostatic_bulk_modulus_GPa": 197}, "ground_state": {"method": "r²SCAN", "program": "dft", "energy_above_hull_meV_per_atom": 76, "band_gap_eV": 0.31, "magnetic_order": "antiferromagnetic"}, "notes_on_the_results": {"notes": ["With 1% less and more volume (steps of 0.01 in ln V), and the shape and atoms relaxed, in the same magnetic order, the pressure changes by +2.01 and −1.93 GPa, which is a bulk modulus of 197 GPa. Each 1% of volume changes a by 0.09%, b by 0.39% and c by 0.52%.", "The r²SCAN gap changes by −11 meV when squeezed and by +12 meV when stretched, so dE/d ln V is 1.15 eV and dE/dP is −5.8 meV per GPa.", "The least direct gap changes by −12 meV when squeezed and by +12 meV when stretched, so its dE/d ln V is 1.18 eV and its dE/dP is −6.0 meV per GPa.", "The integral of the spin density's size, which is 0.19 μB per atom, changes by −0.52% when squeezed and by +0.51% when stretched, so d ln m/d ln V is 0.52.", "The remaining notes are on the crystal's structure and ground state.", "Without a U, the gap in r²SCAN of a compound with moments on an open d shell can be several times too narrow.", "The ground state leaves out spin–orbit coupling, which is strong on Ru, and can change or remove the moments, and with them the order and any gap."]}, "run_times": {"this_property": ["r²SCAN relaxation in a fixed cell, 8 runs (20 atoms, 160 k-points, spin-polarised): from 25 s (1 step) to 66 s (4 steps) on 16 vCPUs (AMD EPYC), summing to 5.4 min.", "r²SCAN single point with band energies, 3 runs (20 atoms, 160 k-points, spin-polarised): from 21 s to 25 s (both of those: bands at 71 k-points) on 16 vCPUs (AMD EPYC), summing to 70 s.", "Together these used 1.7 vCPU-hours."]}}